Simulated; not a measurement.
{"formula": "BaAu2BiSb", "space_group": "P2_1/m", "property": "Bader charges", "method": {"name": "r²SCAN+rVV10, with Bader's analysis of the density", "program": "our DFT code", "known_error": "In our tests on over 100 crystals, our DFT code's and VASP's mean charges of an element differed by 0.01 e in the median, and by about 0.3 e at most, in perchlorates, where our DFT code's match a calculation with all the electrons."}, "notes": ["Sites are numbered by element in the order of the structure's list, and are given only where an element's atoms differ by 0.05 e or more.", "A Bader charge is not an oxidation state: in a salt it's usually smaller, and in an alloy it also counts how the atoms share the space.", "Our own script averages the atoms' charges, and gives any maximum of the density on a bond between two like atoms of a non-metal or metalloid to those atoms.", "Electrons between the atoms, as in an electride, count as an atom's unless the density has a maximum there.", "The values leave out spin–orbit coupling."], "structure": {"cell": {"a": 5.1, "b": 4.891, "c": 10.978, "beta": 91.66}, "sites": [["Ba", "2e", 0.2295, 0.25, 0.2524], ["Au", "2e", 0.2515, 0.25, 0.6172], ["Au", "2e", 0.83, 0.25, 0.0029], ["Bi", "2e", 0.3197, 0.25, 0.8746], ["Sb", "2e", 0.7476, 0.25, 0.5031]], "relaxed_in": "r²SCAN+rVV10", "starting_structure": "a calculated one, made by putting other elements into a structure from the Materials Project or the Crystallography Open Database and relaxing it with the learned potential PET-OMat"}, "values": {"mean_charges_e": {"Ba": 1.33, "Au": -0.74, "Bi": 0.1, "Sb": 0.05}, "charges_of_unlike_sites_e": {"Au1": -0.84, "Au2": -0.65}, "mean_basin_volumes_Å3": {"Ba": 27.6, "Au": 26.6, "Bi": 29.3, "Sb": 26.8}}, "ground_state": {"method": "r²SCAN+rVV10", "program": "our DFT code", "energy_above_hull_meV_per_atom": 48, "magnetic_order": "none"}, "notes_on_the_results": {"notes": ["The remaining notes are on the crystal's structure and ground state.", "The crystal lies 48 meV per atom above another structure of this formula, one from OQMD in space group P2_1/m too but with its atoms arranged differently."]}, "run_times": {"this_property": ["Our DFT code, r²SCAN+rVV10 single point with Bader charges (10 atoms, 360 k-points): 19 s on 16 vCPUs (Intel Xeon)."]}}